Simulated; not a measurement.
{"formula": "RbTaTeO6", "space_group": "Imma", "property": "spin–orbit splittings at the band edges", "method": {"name": "r²SCAN with spin–orbit coupling", "program": "dft", "known_error": "In our tests on 11 semiconductors with no atom heavier than tellurium, r²SCAN's split-off energies were typically 5% under the measured ones (in Carrier and Wei, arXiv:cond-mat/0403409), while its gaps are usually too narrow, and its spin splittings have had only one test against measurement (Sakano et al., arXiv:1205.3005)."}, "notes": ["The bands, and so the gap, were made self-consistent with spin–orbit coupling, with no atom moved.", "The crystal has an inversion, which with time reversal keeps every level twofold, so no band's spins are split.", "Coordinates of k are in the reciprocal axes of the conventional cell.", "The remaining notes are on the crystal's structure and ground state.", "In a wide-gap oxide of Ti, V, Nb, Ta, Mo or W, the gap in r²SCAN is typically 0 to 15% below the measured edge of absorption, by our tests."], "values": {"r²SCAN_gap_without_the_coupling_eV": 3.09, "r²SCAN_gap_with_the_coupling_eV": 3.1, "valence_top_at": "near k = (0, 0.58, 0)", "conduction_bottom_at": "Γ", "valence_spin_splitting_meV": 0, "valence_spin_splitting_coefficient_α_eV_Å": 0, "conduction_spin_splitting_meV": 0, "conduction_spin_splitting_coefficient_α_eV_Å": 0}, "structure": {"cell": {"a": 7.215, "b": 7.328, "c": 10.286}, "sites": [["Rb", "4e", 0, 0.25, 0.6283], ["Ta", "4a", 0, 0, 0], ["Te", "4c", 0.25, 0.25, 0.25], ["O", "4e", 0, 0.25, 0.3208], ["O", "4e", 0, 0.25, 0.9353], ["O", "16j", 0.1954, 0.0633, 0.1277]], "relaxed_in": "r²SCAN", "starting_structure": "a guess, made by putting other elements into another crystal's structure, and relaxing or resizing it with learned potentials"}, "ground_state": {"method": "r²SCAN", "program": "dft", "energy_above_hull_meV_per_atom": 0, "magnetic_order": "none"}, "notes_on_the_results": {"notes": ["Without the coupling, neither edge is a threefold level that lies clear of the other bands, so no split-off energy is given."]}, "run_times": {"this_property": ["r²SCAN+SOC single point with band energies (18 atoms, 48 k-points, with a search for the band edges over many further k-points): 36 s on 16 vCPUs (Intel Xeon)."]}}